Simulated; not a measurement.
{"material": "amorphous SiO₂/largely crystalline HfO₂ with an oxide layer of 75% Y and 25% Sc", "family": "dipole layers between amorphous silica and largely crystalline hafnia", "design": {"dopant": "Y", "codopant": "Sc", "share": 25}, "added_cations_1e14_per_cm2": {"Sc": 1.81, "Y": 5.44}, "method": "Learned potentials made this structure. NEP89 quenched the two films, and PET-MAD relaxed them, and then, with every mass set to 25 u, melted the middle of the stack at 5000 K, held it at 3200 K for 4.5 ps, cooled it to 1400 K in 9 ps and then to 100 K, and relaxed it. r²SCAN at 500 eV (PAW, Γ point, dipole correction) then relaxed it for up to 12 steps, towards 0.12 eV/Å. Atoms tagged 0 stayed where the potentials put them, and those tagged 2 moved as one body. The undoped stacks' and crystalline oxides' values were calculated beforehand in the DFT code, with the same PAW files. A threshold shift is the vacuum step of a blank, which is the same stack with a layer of HfO₂, less this stack's.", "check_against_measurements": "This method missed its check: for six elements, differences between mean shifts were 0.32 V off, where 0.25 was allowed and predicting no change gives 0.44. That supports a large change's direction, and not its size. The other quantities are unchecked. Measured with Sc alone, in other stacks: −0.05 V for a whole film of its oxide, with fixed charge taken out (Adachi et al., ECS Transactions 11(4), 157, 2007). Measured with Y alone, in other stacks: −0.14 V for 0.1 nm of its oxide, and −0.22 V for 0.7 nm (Zheng et al., IEEE Transactions on Electron Devices, 2022).", "limits": "There is no silicon channel, gate metal or fixed charge, and the layer was put at the interface by hand. The potentials have no explicit long-range electrostatics. PET-MAD's energies favour large dipoles more than r²SCAN's do, so it probably exaggerates differences between layers. The slab's free faces can set its gap. The melt's height is fixed by an assumed volume for each oxide, which the added thickness mostly repeats.", "note": "This is one small glass. Its step scatters from glass to glass by 0.6 to 1.2 V, depending on the layer, so only the mean of many is a prediction. A state's shares are as the DFT code divides it among the atoms, and another division would give other shares.", "zero_of_the_shifts": "The blank only adds HfO₂ to HfO₂, which should shift nothing, yet its vacuum step lies 0.26 ± 0.05 V from that of the stack with no layer, for an unknown cause. So the zero of these shifts is unsure by about that much, and those from the blank were mostly more negative than the measured ones.", "threshold_shift_of_all_cells_V": {"mean": -0.371, "standard_error": 0.071, "cells": 128, "mean_from_the_stack_with_no_layer": -0.106}, "r2SCAN": {"vacuum_step_hafnia_less_silica_eV": -1.505, "slab_gap_eV": 3.46, "highest_filled_state_shares": {"O": 0.95, "Si": 0.0, "Hf": 0.04, "Y": 0.01, "Sc": 0.01}, "lowest_empty_state_shares": {"O": 0.45, "Si": 0.0, "Hf": 0.55, "Y": 0.0, "Sc": 0.0}, "threshold_shift_V": -0.172, "largest_force_left_eV_per_angstrom": 0.32, "dopants": {"Sc": {"effective_coordination_number": 4.78, "oxygen_bond_angstrom": 2.063, "share_of_its_oxygens_on_Si": 0.45, "share_of_its_oxygens_on_Hf": 0.64}, "Y": {"effective_coordination_number": 4.77, "oxygen_bond_angstrom": 2.261, "share_of_its_oxygens_on_Si": 0.56, "share_of_its_oxygens_on_Hf": 0.52}}, "Si_O_Si_bridges": 39, "oxygens_on_one_Si": 18, "O_O_bonds": 0}, "structure_from_the_learned_potentials": {"cell_angstrom": [10.5, 10.5, 29.0], "elements": "O O O O Si O O Si Si Si O O Si O O O O Si Si O O O O O Si Si O Si O O O O O Si Si Si O Si Si Si Si O O O O O O Si O O O O O O O O O O Si Si Si O O Si O O Si O O O Si O O O Hf O O Hf O O O Hf O O Hf O Hf Hf O O O O Hf Hf Hf O O O Hf Hf O O O O O O O Hf Hf Hf Hf O O Hf Hf O O O O Hf O O Hf Hf O Hf O Hf O O O Hf O O O O O O Hf O O O O O O Y O O Y Y Sc O Y O O Y O Sc Y O O O O O", "tags": "01001011111001110110111010011010100000000111001001101010000100000110111021211212122221222112111221122222221111111222111112112112121212122222121111111111111111111111", "positions_angstrom": [[6.782, 2.084, 7.406], [8.71, 8.55, 10.837], [2.41, 1.189, 8.204], [6.141, 0.869, 5.167], [7.829, 8.922, 17.268], [6.708, 7.78, 6.435], [5.636, 6.557, 14.58], [10.302, 2.358, 10.686], [10.128, 5.033, 9.705], [6.884, 6.86, 13.639], [1.26, 8.322, 15.214], [4.824, 8.987, 5.288], [7.979, 6.825, 6.853], [5.121, 10.439, 12.124], [4.837, 5.544, 10.181], [0.856, 5.182, 10.737], [10.348, 5.186, 8.089], [2.762, 2.069, 9.522], [8.244, 7.411, 9.762], [9.706, 1.882, 7.809], [1.391, 2.35, 10.313], [5.643, 2.572, 11.794], [8.942, 6.037, 10.208], [5.014, 4.557, 7.604], [5.21, 1.205, 11.126], [10.426, 5.354, 6.473], [1.465, 5.712, 6.021], [1.12, 8.037, 13.595], [2.101, 9.222, 9.297], [2.702, 5.34, 8.299], [9.517, 3.541, 9.928], [10.083, 3.88, 5.917], [10.255, 2.623, 12.281], [9.359, 0.531, 8.643], [7.016, 2.098, 5.794], [4.957, 0.007, 5.895], [5.346, 5.989, 5.345], [6.513, 0.741, 8.264], [1.21, 9.049, 7.927], [5.143, 7.518, 5.955], [9.977, 2.309, 6.263], [6.625, 7.383, 9.887], [10.084, 8.06, 13.038], [1.781, 4.168, 19.414], [9.336, 6.486, 5.978], [7.905, 10.429, 8.282], [3.626, 1.097, 10.539], [2.366, 6.455, 7.172], [0.948, 1.643, 5.928], [4.451, 7.79, 11.433], [6.097, 0.986, 9.786], [7.331, 5.355, 7.042], [7.347, 8.383, 13.216], [8.602, 1.874, 5.454], [3.689, 3.377, 9.43], [1.222, 7.476, 7.717], [6.362, 3.542, 5.394], [3.753, 7.246, 6.818], [2.174, 0.802, 6.608], [5.548, 6.804, 10.925], [5.979, 4.816, 6.323], [10.334, 9.829, 8.202], [5.356, 10.391, 7.493], [4.13, 4.898, 8.92], [1.809, 9.721, 6.58], [5.464, 3.474, 15.379], [8.76, 4.803, 14.709], [3.577, 0.885, 5.787], [9.597, 0.97, 10.191], [6.408, 6.1, 12.197], [8.812, 8.877, 12.439], [8.545, 7.534, 8.173], [7.58, 5.598, 22.007], [10.359, 4.519, 14.557], [2.328, 6.718, 22.303], [1.929, 9.348, 13.009], [4.32, 1.674, 18.139], [9.33, 1.466, 22.305], [2.581, 9.386, 19.996], [7.578, 8.125, 21.815], [9.28, 2.035, 15.373], [4.078, 4.134, 23.403], [4.07, 2.877, 21.82], [5.829, 8.09, 23.766], [2.328, 1.469, 22.305], [9.281, 8.94, 16.621], [5.831, 6.716, 22.298], [4.078, 9.383, 23.401], [2.331, 5.284, 23.833], [1.887, 10.272, 16.95], [8.278, 4.462, 16.229], [0.576, 8.124, 21.817], [6.297, 6.097, 18.526], [0.484, 2.599, 19.622], [6.044, 0.482, 18.386], [5.832, 5.282, 23.827], [0.577, 2.875, 21.822], [6.979, 1.347, 14.397], [0.689, 8.474, 17.186], [5.83, 1.466, 22.303], [9.33, 2.839, 23.775], [2.326, 8.091, 23.773], [5.829, 0.03, 23.83], [2.33, 0.032, 23.831], [4.078, 0.352, 22.011], [7.578, 2.874, 21.819], [5.592, 7.006, 20.088], [2.861, 0.194, 18.621], [7.74, 2.923, 19.688], [7.313, 2.669, 15.863], [0.529, 2.948, 15.967], [3.398, 3.869, 13.444], [8.864, 10.415, 12.776], [0.579, 9.38, 23.402], [7.58, 9.379, 23.4], [9.33, 0.029, 23.831], [1.664, 1.787, 14.882], [2.222, 6.634, 20.191], [4.597, 6.115, 17.708], [9.264, 9.048, 20.16], [1.85, 6.614, 13.391], [7.58, 0.35, 22.013], [3.51, 2.857, 15.145], [3.668, 7.849, 19.437], [9.328, 8.088, 23.769], [0.486, 5.785, 19.47], [6.161, 1.526, 20.141], [7.581, 4.132, 23.4], [2.691, 7.849, 17.649], [9.328, 5.282, 23.829], [0.141, 9.361, 18.959], [0.58, 4.131, 23.406], [2.323, 1.656, 20.045], [5.828, 2.842, 23.771], [7.784, 9.569, 18.864], [0.58, 0.348, 22.012], [0.581, 5.596, 22.013], [2.328, 2.841, 23.777], [9.331, 6.715, 22.3], [4.07, 8.126, 21.817], [6.224, 4.22, 19.332], [4.078, 5.6, 22.012], [4.662, 9.595, 18.608], [6.729, 9.959, 16.614], [0.48, 2.146, 17.755], [5.649, 4.102, 13.178], [4.129, 0.957, 14.896], [4.041, 8.879, 15.074], [1.326, 4.609, 12.727], [3.906, 3.353, 19.553], [2.522, 10.228, 14.99], [9.394, 7.052, 20.159], [3.127, 9.405, 11.128], [2.298, 3.984, 16.235], [0.338, 6.561, 17.747], [3.651, 6.965, 15.813], [7.329, 2.08, 17.823], [8.805, 1.721, 13.466], [5.739, 10.084, 14.286], [9.507, 4.124, 19.549], [7.847, 3.733, 13.828], [9.269, 1.498, 20.19], [8.289, 6.245, 14.162], [7.306, 7.409, 17.451]]}, "structure_after_r2SCAN": {"cell_angstrom": [10.5, 10.5, 29.0], "elements": "O O O O Si O O Si Si Si O O Si O O O O Si Si O O O O O Si Si O Si O O O O O Si Si Si O Si Si Si Si O O O O O O Si O O O O O O O O O O Si Si Si O O Si O O Si O O O Si O O O Hf O O Hf O O O Hf O O Hf O Hf Hf O O O O Hf Hf Hf O O O Hf Hf O O O O O O O Hf Hf Hf Hf O O Hf Hf O O O O Hf O O Hf Hf O Hf O Hf O O O Hf O O O O O O Hf O O O O O O Y O O Y Y Sc O Y O O Y O Sc Y O O O O O", "tags": "01001011111001110110111010011010100000000111001001101010000100000110111021211212122221222112111221122222221111111222111112112112121212122222121111111111111111111111", "positions_angstrom": [[6.782, 2.084, 7.406], [8.498, 8.633, 10.73], [2.41, 1.189, 8.204], [6.141, 0.869, 5.167], [7.27, 9.151, 17.032], [6.708, 7.78, 6.435], [5.403, 6.681, 14.414], [10.264, 2.413, 10.629], [10.076, 5.075, 9.696], [6.745, 6.915, 13.596], [0.775, 8.512, 14.901], [4.824, 8.987, 5.288], [7.979, 6.825, 6.853], [5.058, 10.438, 12.02], [4.755, 5.517, 10.234], [0.808, 5.234, 10.719], [10.348, 5.186, 8.089], [2.726, 2.103, 9.494], [8.148, 7.412, 9.724], [9.706, 1.882, 7.809], [1.345, 2.439, 10.242], [5.464, 2.609, 11.766], [8.888, 6.074, 10.207], [5.014, 4.557, 7.604], [5.119, 1.234, 11.071], [10.426, 5.354, 6.473], [1.465, 5.712, 6.021], [0.886, 8.001, 13.361], [2.126, 9.213, 9.254], [2.702, 5.34, 8.299], [9.447, 3.585, 9.894], [10.083, 3.88, 5.917], [10.197, 2.662, 12.221], [9.359, 0.531, 8.643], [7.016, 2.098, 5.794], [4.957, 0.007, 5.895], [5.346, 5.989, 5.345], [6.513, 0.741, 8.264], [1.21, 9.049, 7.927], [5.143, 7.518, 5.955], [9.977, 2.309, 6.263], [6.527, 7.31, 9.772], [9.908, 7.791, 12.728], [1.078, 4.512, 19.041], [9.336, 6.486, 5.978], [7.905, 10.429, 8.282], [3.541, 1.107, 10.513], [2.366, 6.455, 7.172], [0.948, 1.643, 5.928], [4.428, 7.769, 11.457], [6.071, 1.031, 9.772], [7.331, 5.355, 7.042], [7.258, 8.414, 13.143], [8.602, 1.874, 5.454], [3.688, 3.373, 9.4], [1.222, 7.476, 7.717], [6.362, 3.542, 5.394], [3.753, 7.246, 6.818], [2.174, 0.802, 6.608], [5.512, 6.789, 10.9], [5.979, 4.816, 6.323], [10.334, 9.829, 8.202], [5.356, 10.391, 7.493], [4.13, 4.898, 8.92], [1.809, 9.721, 6.58], [5.357, 3.43, 15.229], [8.608, 4.791, 14.626], [3.577, 0.885, 5.787], [9.574, 1.002, 10.183], [6.416, 6.116, 12.14], [8.708, 8.826, 12.336], [8.545, 7.534, 8.173], [6.876, 5.94, 21.645], [10.215, 4.561, 14.41], [1.624, 7.059, 21.941], [1.678, 9.287, 12.718], [3.7, 2.011, 17.624], [8.626, 1.808, 21.943], [1.834, 9.827, 19.604], [6.874, 8.466, 21.453], [9.153, 1.928, 15.172], [3.374, 4.476, 23.041], [3.366, 3.219, 21.458], [5.125, 8.432, 23.404], [1.624, 1.811, 21.943], [8.693, 9.135, 16.314], [5.126, 7.058, 21.936], [3.374, 9.725, 23.039], [1.627, 5.625, 23.471], [1.415, 10.386, 16.553], [8.289, 4.27, 16.137], [-0.129, 8.466, 21.455], [5.638, 6.338, 18.21], [-0.149, 2.918, 19.328], [5.362, 0.751, 18.069], [5.128, 5.624, 23.465], [-0.128, 3.217, 21.46], [6.863, 1.273, 14.102], [0.144, 8.668, 16.807], [5.126, 1.808, 21.941], [8.625, 3.181, 23.413], [1.622, 8.433, 23.411], [5.124, 0.372, 23.468], [1.626, 0.374, 23.469], [3.374, 0.694, 21.649], [6.874, 3.216, 21.457], [4.802, 7.302, 19.674], [2.086, 0.665, 18.241], [7.09, 3.19, 19.348], [7.177, 2.561, 15.609], [0.307, 2.993, 15.784], [3.27, 4.028, 13.554], [9.038, 10.305, 12.751], [-0.126, 9.721, 23.04], [6.875, 9.721, 23.038], [8.626, 0.371, 23.47], [1.481, 1.981, 14.636], [1.48, 7.019, 19.851], [4.068, 5.927, 17.252], [8.768, 9.393, 19.837], [1.723, 6.618, 13.458], [6.875, 0.691, 21.651], [3.375, 2.874, 15.22], [2.938, 8.283, 19.141], [8.624, 8.43, 23.407], [-0.209, 6.1, 19.116], [5.454, 1.807, 19.776], [6.876, 4.474, 23.038], [2.162, 7.931, 17.318], [8.624, 5.624, 23.467], [-0.449, 9.618, 18.546], [-0.125, 4.473, 23.044], [1.732, 2.074, 19.779], [5.124, 3.184, 23.409], [7.229, 9.804, 18.593], [-0.125, 0.69, 21.65], [-0.123, 5.938, 21.651], [1.624, 3.183, 23.415], [8.627, 7.057, 21.938], [3.366, 8.468, 21.455], [5.614, 4.498, 19.052], [3.374, 5.942, 21.65], [3.938, 9.946, 18.278], [6.183, 10.213, 16.378], [0.312, 2.09, 17.609], [5.453, 4.184, 13.111], [3.868, 0.994, 14.73], [3.635, 8.93, 14.773], [1.24, 4.554, 12.686], [3.223, 3.789, 19.01], [2.185, 10.312, 14.671], [8.738, 7.378, 19.807], [3.113, 9.378, 11.064], [2.059, 3.943, 16.3], [-0.301, 6.789, 17.361], [3.204, 7.004, 15.468], [6.829, 2.217, 17.574], [8.696, 1.633, 13.269], [5.458, 10.071, 14.172], [8.855, 4.384, 19.168], [7.701, 3.745, 13.722], [8.644, 1.778, 19.844], [8.074, 6.265, 14.261], [6.641, 7.665, 17.133]]}, "run_times": ["melt and quench of 2 cells with the learned potential PET-MAD, 64 runs (164 atoms): 2,374 to 6,176 s each on 4 vCPUs (AMD EPYC, Intel Xeon).", "r²SCAN relaxation, 128 runs (164 atoms): 116 to 1,543 s each on 16 vCPUs (AMD EPYC, Intel Xeon).", "HSE06 single point, 4 runs (164 atoms): 417 to 856 s each on 16 vCPUs (AMD EPYC, Intel Xeon)."]}